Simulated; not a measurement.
{"formula": "Ti7Zn", "space_group": "I4/mmm", "property": "plasma frequency and Fermi velocity", "method": {"name": "r²SCAN", "program": "The DFT code and BoltzTraP2 26.3.1", "known_error": "In our tests on 28 metals, its plasma frequencies missed the measured ones by 13% in the median and were mostly too high, most of all in the magnets Fe and FeSn, at 1.7 and 2.6 times the measured."}, "notes": ["BoltzTraP2 interpolated the bands from 1602 irreducible k-points. The sums over the Fermi surface are at 300 K, without spin–orbit coupling, averaged over magnetic domains. The plasma frequency is Drude's, unscreened. All electrons are taken to have one mean free path λ, which isn't calculated. Correlations that make electrons heavier are left out.", "These are the figures of the magnetic order that is given, and can change much with that order.", "The remaining notes are on the crystal's structure and ground state.", "r²SCAN can give a metal moments that are too large, or that the real one lacks, and can choose the wrong order."], "caution": "The crystal's structure or ground state is in some doubt; see the notes after the results.", "values": {"plasma_frequency_eV": 2.17, "rms_fermi_velocity_1e5_m_per_s": 1.63, "resistivity_times_mean_free_path_1e-16_ohm_m2": 18.6, "lowest_plasma_frequency_eV": 1.64, "highest_plasma_frequency_eV": 2.4, "resistivity_times_mean_free_path_along_best_axis_1e-16_ohm_m2": 15.5, "resistivity_times_mean_free_path_along_worst_axis_1e-16_ohm_m2": 30.8}, "structure": {"cell": {"a": 4.064, "c": 16.296}, "sites": [["Ti", "2a", 0, 0, 0], ["Ti", "4e", 0, 0, 0.2485], ["Ti", "8g", 0, 0.5, 0.1243], ["Zn", "2b", 0, 0, 0.5]], "relaxed_in": "r²SCAN", "starting_structure": "a calculated one from the Alexandria database"}, "ground_state": {"method": "r²SCAN", "program": "dft", "energy_above_hull_meV_per_atom": 44, "magnetic_order": "antiferromagnetic"}, "notes_on_the_results": {"notes": ["The plasma frequency is 2.40 eV in the ab plane and 1.64 along c, with a root mean square of 2.17. On their own k-mesh, these sums have 1.14 states per eV and atom at the Fermi level.", "The resistivity times λ is 15.5 × 10⁻¹⁶ Ω m² in the ab plane and 30.8 along c, with a harmonic mean of 18.6.", "The remaining notes are on the crystal's structure and ground state.", "In its magnetic order, a distortion strains the crystal by up to 0.2%, which is averaged out in the structure that is given."]}, "run_times": {"this_property": ["r²SCAN single point with band energies, 10 runs (16 atoms, 400 k-points, spin-polarised): from 53 s (bands at 82 k-points) to 1.8 min (bands at 320 k-points) on 16 vCPUs (AMD EPYC), summing to 14 min.", "BoltzTraP2, band interpolation and Boltzmann transport, 4 runs (16 atoms, 30 bands): from 7 s (82 irreducible k-points) to 16 s (1,602 irreducible k-points) on 4 vCPUs (AMD EPYC), summing to 38 s.", "Together these used 3.9 vCPU-hours."]}}